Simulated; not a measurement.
{"formula": "Tm4RhIn", "space_group": "F-43m", "property": "Bader charges", "method": {"name": "r²SCAN, with Bader's analysis of the density", "program": "our DFT code", "known_error": "In our tests on ten compounds of lanthanides with 4f in the core, our DFT code's charge on the lanthanide was 0.03 to 0.08 e higher than VASP's, and no other element's differed by more."}, "notes": ["Sites are numbered by element in the order of the structure's list, and are given only where an element's atoms differ by 0.05 e or more.", "A Bader charge is not an oxidation state: in a salt it's usually smaller, and in an alloy it also counts how the atoms share the space.", "Our own script averages the atoms' charges, and gives any maximum of the density on a bond between two like atoms of a non-metal or metalloid to those atoms.", "Electrons between the atoms, as in an electride, count as an atom's unless the density has a maximum there.", "The remaining notes are on the crystal's structure and ground state.", "Tm is calculated as trivalent, with its 4f electrons held in the core, so their moment and levels are left out. Its PAW file is pslibrary's, regenerated with an added f projector that was set by agreement with VASP."], "structure": {"cell": {"a": 13.387}, "sites": [["Tm", "16e", 0.0992, 0.0992, 0.0992], ["Tm", "24f", 0.3114, 0, 0], ["Tm", "24g", 0.5606, 0.25, 0.25], ["Rh", "16e", 0.8922, 0.8922, 0.8922], ["In", "16e", 0.3332, 0.3332, 0.3332]], "relaxed_in": "r²SCAN", "starting_structure": "a calculated one from the Materials Project"}, "values": {"mean_charges_e": {"Tm": 1.03, "Rh": -2.55, "In": -1.57}, "charges_of_unlike_sites_e": {"Tm1": 1.28, "Tm2": 0.79, "Tm3": 1.11}, "mean_basin_volumes_Å3": {"Tm": 21.1, "Rh": 31.8, "In": 33.8}}, "ground_state": {"method": "r²SCAN", "program": "our DFT code", "energy_above_hull_meV_per_atom": 0, "magnetic_order_without_4f_moments": "none"}, "run_times": {"this_property": ["Our DFT code, r²SCAN single point with Bader charges (24 atoms, 6×6×6 k-mesh): 42 s on 16 vCPUs (AMD EPYC)."]}}